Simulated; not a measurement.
{"formula": "YRu4P12", "space_group": "Im-3", "property": "surface energy and work function", "of": {"face": "(2 1 1)", "terminations": ["P, with YRu (out of YRu2) at 0.24 Å and P at 0.47 Å beneath it as cut", "Ru (out of YRu2), with P at 0.47 Å beneath it as cut"]}, "method": {"name": "r²SCAN on a slab", "program": "dft", "known_error": "In our r²SCAN tests, work functions were 0.2 eV too low on average and up to 0.7 (37 faces of 16 crystals), and five elements' mean surface energies within 21% of measurement; compounds' are untested."}, "notes": ["The surface stress is rough: in our test on one face of a metal, it went from 0.8 to 1.9 N/m with the mesh and the thickness.", "The cut isn't flat, but goes round some atoms.", "The cut breaks 10.1 Ru–P (2.35 Å), 6.3 Y–P (3.10 Å) and 5.0 P–P (2.30 Å) bonds per nm², for the two new faces together.", "The slab's two sides differ, so its energy and stress are their means, and any pair of numbers is in the order of the terminations.", "The slab is bare and stoichiometric. A learned potential (PET-OMat) chose its cut and starting positions, from which r²SCAN relaxed it, with its middle held. A reconstruction may have been missed, and no other thickness was tried."], "structure": {"cell": {"a": 8.051}, "sites": [["Y", "2a", 0, 0, 0], ["Ru", "8c", 0.25, 0.25, 0.25], ["P", "24g", 0, 0.1426, 0.357]], "relaxed_in": "r²SCAN", "starting_structure": "a calculated one from the Materials Cloud three-dimensional crystals database, as copied in the data set Massive Atomic Diversity", "slab": {"atoms": 68, "thickness_A": 13.1, "surface_cell": {"a": 6.97, "b": 11.39, "gamma": 90.0}}}, "values": {"mean_surface_energy_J_per_m2": 1.64, "work_function_eV": [4.43, 4.42], "mean_tensile_surface_stress_averaged_over_directions_N_per_m": -0.6, "outer_atoms_move_out_from_slab_middle_A": [{"P": -0.1}, {"Ru": -0.17}]}, "ground_state": {"method": "r²SCAN", "program": "dft", "energy_above_hull_meV_per_atom": 50, "magnetic_order": "none"}, "notes_on_the_results": {"notes": ["Another cut of this face gives 1.65 J/m², as the mean of its two sides."]}, "run_times": {"this_property": ["The learned potential PET-OMat, first guess at the structure, which DFT may not use (17 atoms): 8 s on 4 vCPUs (Intel Xeon).", "The learned potential PET-OMat, screening and relaxations of candidate slabs, 4 runs: from 63 s (at most 112 atoms, 1 face) to 3.3 min (at most 112 atoms, 7 faces) on 16 vCPUs, summing to 8.9 min.", "r²SCAN relaxation in a fixed cell, 5 runs (cell with vacuum): from 44 s (51 atoms, 25 k-points, 6 steps) to 3.8 min (68 atoms, 24 k-points, 9 steps) on 16 vCPUs (AMD EPYC), summing to 11 min.", "r²SCAN single point, 9 runs: from 38 s (17 atoms, 768 k-points) to 2.7 min (68 atoms, 40 k-points, cell with vacuum) on 16 vCPUs (AMD EPYC), summing to 14 min.", "Together these used 9.0 vCPU-hours.", "These runs were for 5 cuts of its faces together."]}}